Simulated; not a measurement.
{"formula": "Cd4ZnSe5", "space_group": "R3m", "property": "point defect", "of": {"defect": "interstitial Se"}, "method": {"name": "r²SCAN+rVV10 supercell at one k-point, searched from several starting structures in PBEsol, corrected for its size, and set against HSE06's band edges", "program": "VASP 6.6.1, with our DFT code for the band edges and the permittivity, and pydefect 0.10.1 for the correction"}, "notes": ["Charges from +2 to −2 were calculated, in a supercell of 70 atoms whose images lie 11.2 Å apart. There, at one mean-value k-point, away from Γ, VASP relaxed 16 defect structures with PBEsol, and then, with r²SCAN+rVV10, the best at each charge that the defect held. A relaxation stops, often at its first step in the second functional, once it is predicted to gain under 4 meV more in the first or 8 meV in the second, and that gain is counted. One that runs out of steps may have up to 50 meV left. The size correction (after Kumagai and Oba) uses a static permittivity of 9.7 to 10.1 by axis.", "Each charge's spin was chosen at a k-point that splits degenerate levels, and in PBEsol unless another came close there, so a higher one may be the true one. Only its likeliest places were calculated, so a lower one may have been missed. Only the nearest neighbours are listed, so longer bonds may be left out."], "caution": "Some of these results are doubtful; see the notes after them.", "values": {"host_band_gap_eV": 1.57, "stable_charges": null, "transition_levels": [{"charges": "+1/0", "above_valence_band_eV": null, "below_conduction_band_eV": null}], "formation_energy_with_fermi_level_at_valence_band_top_eV": {"+2": 1.16, "+1": 0.83, "0": null, "-1": 3.37, "-2": 4.92}, "formation_energy_with_fermi_level_in_mid_gap_eV": null, "growth_for_these_energies": {"favours_the_defect": "most", "chemical_potentials_from_elements_at_0_K_eV": {"Se": 0.0}, "in_equilibrium_with": ["the phases into which the crystal would decompose, in its place", "elemental Se"]}, "opposite_growth": {"chemical_potentials_from_elements_at_0_K_eV": {"Se": -1.45}, "in_equilibrium_with": ["the phases into which the crystal would decompose, in its place", "elemental Cd", "solid CdSe from the Materials Project"], "adds_to_formation_energy_eV": 1.45}, "unpaired_electrons": {"+1": 1, "0": 0}}, "structure": {"cell": {"a": 4.24, "c": 52.336}, "sites": [["Cd", "3a", 0, 0, 0], ["Cd", "3a", 0, 0, 0.1965], ["Cd", "3a", 0, 0, 0.4018], ["Cd", "3a", 0, 0, 0.5983], ["Zn", "3a", 0, 0, 0.7986], ["Se", "3a", 0, 0, 0.0503], ["Se", "3a", 0, 0, 0.2468], ["Se", "3a", 0, 0, 0.4523], ["Se", "3a", 0, 0, 0.6485], ["Se", "3a", 0, 0, 0.8452]], "relaxed_in": "r²SCAN+rVV10", "starting_structure": "a calculated one from the Alexandria database"}, "ground_state": {"method": "r²SCAN+rVV10", "program": "our DFT code", "energy_above_hull_meV_per_atom": 18, "magnetic_order": "none"}, "notes_on_the_results": {"notes": ["Aligned by the mean electrostatic potential, HSE06's valence-band top lies 0.27 eV below r²SCAN+rVV10's, and its conduction-band bottom 0.26 eV above r²SCAN+rVV10's, whose gap is 1.04 eV with the supercell's settings. Unless it is said below, a deep level stays put while those edges move, so its depth changes by that edge's shift.", "It isn't known whether the defect can turn negative.", "At a charge of 0, it has 1 Se at 2.37 Å, 2 Zn at 2.48 to 2.78 Å and 1 Cd at 2.64 Å, and one Se atom has moved 1.3 Å away from it. At a charge of +1, with one unpaired electron and 64% of the atoms' spin on two Se, it has 1 Se at 2.33 Å and 1 Zn at 2.42 Å, and one Se atom has moved 0.9 Å away from it.", "At a charge of −2 it or the atoms near it can rearrange, but the best such structure that was found misses being stable by 0.41 eV where it comes nearest: it has 3 Zn at 2.42 Å, and 3 Se atoms have moved 0.8 Å away from it.", "These energies put the crystal 18 meV per atom above its competing phases of other formulas, which is within the functional's error, so it is taken as level with them, which narrows the chemical potentials' range or fixes them.", "The following capture's numbers are only for information, and aren't settled, since the energy of one of its two charges isn't. At a charge of +1 the defect can capture an electron from the conduction-band bottom, which frees 1.03 eV. Its luminescence isn't settled, since with the atoms held the charge of 0 came out below its relaxed state, so these numbers are only for information. The relaxation is −0.06 eV within the cell, and 0.01 eV with the correction for its size, which would put the emission's peak at 1.02 eV.", "At a charge of 0 the search missed a lower structure, that of the next charge, so its energy and levels aren't settled. That charge may be the lowest in mid-gap, so the energy there isn't settled.", "These numbers aren't settled, and are only for information. The charges that came out stable are +1 and 0. With the Fermi level at the valence-band top, the formation energy came out at 1.37 eV at a charge of 0. Counted from the valence-band top, the runs put the level (+1/0) at 0.54 eV. In mid-gap the formation energy came out at 1.37 eV.", "The remaining notes are on the crystal's structure and ground state.", "At its size, the gap in r²SCAN+rVV10 is typically 20 to 40% too narrow, by our tests, and can be under half the real one."], "on_the_method": {"known_error": "This sort of defect wasn't checked systematically, but donors' levels deeper than 0.1 eV were 0.4 eV from measured ones on average, and anion vacancies' 0.6 eV; formation energies were 0.5 eV off for Schottky and Frenkel pairs, nearly all in halides, and a like calculation of neutral oxygen vacancies was 0.8 eV off."}}, "run_times": {"this_property": ["Our DFT code, r²SCAN single point, 2 runs (10 atoms): 15 s (49 k-points) and 31 s (169 k-points) on 4 vCPUs (AMD EPYC).", "Our DFT code, r²SCAN single point with band energies, 2 runs (10 atoms, 49 k-points): 15 s (bands at 3 k-points) and 25 s (bands at 28 k-points) on 4 vCPUs (AMD EPYC).", "Our DFT code, HSE06 single point (10 atoms, 64 k-points): 83 s on 16 vCPUs (Intel Xeon).", "Our DFT code, r²SCAN single point with band energies (10 atoms, 100 k-points, bands at 4 k-points): 15 s on 4 vCPUs (Intel Xeon 6975P-C).", "Our DFT code, r²SCAN DFPT Γ-point phonons, permittivity and Born charges with their ground state (10 atoms, 100 k-points, 200-point k-mesh for the density and further k-points of its own for the field's response): 6.9 min on 4 vCPUs (Intel Xeon Platinum 8488C).", "pydefect, finite-size charge corrections, 16 runs: 2 to 3 s each on 4 vCPUs (AMD EPYC), summing to 34 s.", "Its runs, timed or not, include those on the perfect crystal, and any on an element, but not those behind its hull of competing phases."]}}